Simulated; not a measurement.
{"formula": "AgRhF4", "space_group": "C2/c", "property": "refractive index and optical absorption", "method": {"name": "r²SCAN by independent particles, moved to HSE06's gap, without excitons, local fields, phonons or spin–orbit coupling", "program": "dft", "known_error": "In our tests on 54 crystals with direct gaps over 1.2 eV, it missed the refractive index measured below the gap by 3% on average, while Abbe numbers were about a quarter too high, and absorption near the edge was often only half the measured."}, "notes": ["If this gap lies between the filled and the empty d levels of Rh, excitations within that shell can absorb light far below it.", "The onsets share the error of HSE06's gap. In our tests on 13 compounds of Ru, Rh or Os without moments, to which it gave under 2.3 eV, HSE06's gap was always wider than the measured one, by 0.35 eV on average.", "Coordinates of k are in the reciprocal axes of the conventional cell.", "The remaining notes are on the crystal's structure and ground state.", "r²SCAN puts Cu's and Ag's filled d levels too high, so such a compound's gap is typically 1 to 2 eV too narrow, and can close."], "values": {"refractive_index_at_long_wavelengths": 1.82, "electronic_permittivity": 3.3, "refractive_index_at_589_nm": 1.88, "refractive_index_at_589_nm_by_polarisation": {"along b": 1.82, "at 59° from c": 1.84, "at 21° from a": 1.97}, "birefringence_at_long_wavelengths": 0.119, "birefringence_at_589_nm": 0.147, "abbe_number": 16, "onset_of_direct_absorption_at_1_per_μm_eV": 3.45, "onset_above_band_gap_eV": 0.21, "onset_of_direct_absorption_at_10_per_μm_eV": 3.79, "direct_absorption_at_589_nm_per_μm": 0, "efficiency_of_an_ideal_solar_cell_0.5_μm_thick_by_direct_absorption_percent": 1.4}, "structure": {"cell": {"a": 7.346, "b": 11.156, "c": 5.335, "beta": 127.99}, "sites": [["Ag", "4e", 0, 0.1803, 0.25], ["Rh", "4e", 0, 0.5668, 0.25], ["F", "8f", 0.1803, 0.3126, 0.7269], ["F", "8f", 0.1916, 0.4417, 0.2253]], "relaxed_in": "r²SCAN", "starting_structure": "a calculated one from the Alexandria database"}, "ground_state": {"method": "r²SCAN", "program": "dft", "energy_above_hull_meV_per_atom": 48, "magnetic_order": "none"}, "notes_on_the_results": {"notes": ["Every transition is moved up by 1.64 eV, which makes the least direct gap 3.38 eV, as in HSE06. The band gap in HSE06 is 3.24 eV, and without phonons nothing is absorbed between the two.", "The transition across r²SCAN's least direct gap, at a point near k = (0.04, 0, −0.36), is forbidden or nearly so: its Kane energy 2|p|²/m is under 0.01 eV. No transition at that point up to 3.0 eV higher has a mean Kane energy of 1 eV.", "Some polarisation reaches 1 per μm at 3.42 eV, and at 3.63 eV all of them do, a spread of 0.21 eV. The first polarisation lies at 7° from a and the last along b, 90° apart.", "Up to 10 eV, the mean ε₂, smoothed by 0.1 eV, has peaks of 3.0 at 4.3 eV and 5.9 at 8.9 eV.", "The remaining notes are on the crystal's structure and ground state.", "Another structure of this formula, one built by analogy with a form of LiCoF₄, in space group P2_1/c, lies 43 meV per atom below the crystal."]}, "run_times": {"this_property": ["HSE06 single point with band energies (12 atoms, 48 k-points, bands at 5 k-points): 14 s on 16 vCPUs (AMD EPYC).", "r²SCAN single point with independent-particle optics (12 atoms, 96 k-points, 24-point k-mesh for the optics, 112 bands, k·p interpolation between the k-points): 49 s on 4 vCPUs (Intel Xeon).", "r²SCAN single point with independent-particle optics (12 atoms, 96 k-points, 1 k-point for the optics, 28 empty bands): 19 s on 4 vCPUs (Intel Xeon).", "Together these used 8.3 vCPU-minutes."]}}